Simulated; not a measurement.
{"material": "amorphous Ge₁₈Se₇₀Te₁₂", "nominal_atomic_percent": {"Ge": 18.0, "Se": 70.0, "Te": 12.0}, "how_its_cells_were_made": "A learned potential (a NEP) cooled 6 melts of about 100 atoms (starting temperature 1200 K) at 0.7 K/ps, under 0.3 GPa, and another, PET-MAD, annealed them. VASP, in r²SCAN+rVV10 without spin, then relaxed each glass's atoms and volume at 0 K. The melts were cooled under a load, which was chosen to bring six trial glasses near their measured densities. So fast a quench leaves more disorder than a real glass has, and the composition may really crystallise or unmix.", "cell": "Number 6 of 6. One cell's values scatter about the glass's.", "atoms_in_the_cell": {"Ge": 18, "Se": 70, "Te": 12}, "structure": {"method": "A learned potential's quench, last relaxed in r²SCAN+rVV10 by our DFT code.", "cubic_cell_side_angstrom": 14.552, "positions_angstrom": {"Ge": [[2.15, 10.01, 10.13], [10.81, 9.85, 7.1], [5.33, 0.36, 11.76], [11.65, 13.07, 13.31], [10.65, 3.12, 7.98], [8.36, 4.47, 1.49], [2.06, 8.49, 13.36], [3.57, 7.2, 5.94], [6.74, 2.34, 14.53], [11.53, 5.92, 14.48], [14.1, 10.66, 8.58], [1.98, 1.56, 11.07], [10.77, 0.64, 10.39], [12.89, 3.26, 2.09], [10.13, 2.93, 4.53], [8.48, 13.03, 12.02], [2.06, 0.78, 4.82], [1.57, 11.69, 0.75]], "Se": [[13.23, 6.8, 1.35], [3.13, 4.95, 13.01], [3.24, 13.25, 1.46], [7.61, 5.71, 8.88], [14.51, 5.94, 6.12], [7.25, 0.97, 3.1], [12.57, 5.36, 3.16], [2.02, 2.49, 6.47], [0.13, 0.37, 3.51], [1.19, 0.13, 9.33], [0.48, 2.18, 1.88], [13.08, 13.69, 0.54], [5.08, 0.22, 9.38], [9.57, 14.06, 13.84], [0.3, 1.74, 7.87], [9.31, 6.75, 7.68], [3.15, 5.72, 7.78], [12.35, 9.06, 8.75], [8.32, 2.89, 7.45], [6.45, 2.4, 12.18], [12.19, 3.59, 14.36], [3.04, 3.49, 10.21], [11.58, 4.11, 6.05], [6.4, 10.95, 1.6], [13.7, 12.55, 7.21], [12.52, 13.84, 11.25], [3.11, 6.72, 0.04], [8.02, 12.31, 6.81], [11.27, 4.32, 9.92], [8.65, 9.07, 7.76], [2.44, 7.85, 11.09], [4.85, 12.24, 2.85], [1.63, 9.78, 7.82], [6.05, 4.4, 0.99], [3.17, 0.34, 12.75], [10.22, 2.79, 11.37], [11.15, 10.74, 13.16], [11.65, 0.99, 8.24], [9.66, 11.03, 11.38], [0.87, 6.19, 8.22], [10.14, 9.68, 1.67], [4.06, 11.39, 10.33], [3.64, 1.91, 3.36], [7.81, 11.7, 4.52], [11.58, 8.46, 5.27], [3.14, 10.48, 13.95], [9.24, 6.43, 0.42], [5.81, 9.88, 10.05], [1.62, 7.17, 2.68], [8.58, 4.61, 3.86], [8.9, 1.27, 5.79], [11.48, 7.04, 12.37], [11.39, 1.65, 3.02], [0.52, 13.4, 13.9], [9.09, 2.58, 0.31], [9.15, 13.2, 3.24], [2.76, 13.39, 6.03], [2.09, 11.68, 4.61], [6.08, 0.39, 1.18], [8.59, 14.3, 10.04], [6.21, 12.9, 12.69], [13.73, 7.39, 11.85], [6.33, 9.15, 12.24], [0.18, 10.39, 2.07], [0.02, 2.53, 11.98], [14.25, 8.79, 13.73], [5.98, 6.83, 12.18], [4.68, 9.23, 6.29], [0.24, 11.23, 10.8], [4.65, 5.83, 4.3]], "Te": [[5.79, 8.58, 2.35], [2.51, 4.79, 3.3], [5.16, 2.68, 8.94], [0.7, 4.27, 13.76], [14.04, 11.6, 4.75], [8.17, 5.87, 11.39], [9.77, 7.95, 3.62], [11.15, 11.66, 2.8], [10.59, 12.42, 7.01], [1.13, 8.01, 5.03], [6.84, 8.6, 4.92], [5.61, 1.91, 4.93]]}}, "density": {"method": "The volume that VASP's r²SCAN+rVV10 gave after the learned potential's quench.", "known_error": "It was about 4% under the measured density in 32 chalcogenide glasses and films.", "g_per_cm3": 4.51}, "thermal_conductivity": {"method": "Calculated by the harmonic theory of Allen and Feldman, in r²SCAN+rVV10 without spin, by our plane-wave PAW DFT code. That relaxed the cell's atoms again at its volume, to 0.003 eV/Å, and found its force constants by perturbation theory, at 300 eV and Γ. They were interpolated to 4×4×4 wavevectors, with the long-ranged forces of the Born charges. A mode's diffusivity sums its couplings to the others by the heat flux, and we gave that sum's delta function a Gaussian's standard deviation of 0.36 meV, which is four spacings of the lower half of the modes. The modes have Bose–Einstein statistics, and the structure is frozen at every temperature. Anharmonicity, the long free paths of sound waves, any electrons' heat and a film's interfaces are left out.", "known_error": "It usually reads low, and it failed its check on changes. For about 35 chalcogenide glasses and films at room temperature, it gave a median of about 0.75 of the measured value, and 0.6 to 1.15 for eight in ten. Most bulk selenides read about 0.7, as did Ge₂Sb₂Te₅, the best-measured film, while one laboratory's films and two Te-rich glasses mostly read high. It followed the changes among bulk Ge–Ga–Se glasses, but among like tellurides it did worse than assuming none. Other temperatures are unchecked, and many such glasses soften or crystallise below 600 K.", "at_300_k_w_per_m_k": 0.133, "along_x_y_and_z_at_300_k_w_per_m_k": [0.15, 0.107, 0.141], "by_temperature_w_per_m_k": {"100 K": 0.121, "150 K": 0.128, "200 K": 0.13, "250 K": 0.132, "300 K": 0.133, "400 K": 0.133, "500 K": 0.134, "600 K": 0.134}}, "dielectric_response": {"method": "Perturbation theory in r²SCAN+rVV10 by our DFT code, on one shifted k-point, with the ions' part from the harmonic modes at Γ. One soft mode can dominate that part in a cell.", "known_error": "These weren't checked against measurements, and defect levels in a quenched cell's gap can inflate them. In 99 chalcogenide cells the electronic constant was a median 6% above that of a method in VASP, and the static one 9%.", "electronic_dielectric_constant": 7.92, "static_dielectric_constant": 11.1, "mean_born_charges_e": {"Ge": 2.45, "Se": -0.76, "Te": 0.78}}, "run_times": ["r²SCAN+rVV10 relaxation, perturbation theory with a field and Allen–Feldman sums in our DFT code (100 atoms): 1,213 s on 16 vCPUs (AMD EPYC)."]}